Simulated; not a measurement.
{"material": "amorphous SiO₂/largely crystalline HfO₂ with an oxide layer of Tm", "family": "dipole layers between amorphous silica and largely crystalline hafnia", "design": {"dopant": "Tm", "codopant": null, "share": 50}, "added_cations_1e14_per_cm2": {"Tm": 7.26}, "method": "Learned potentials made this structure. NEP89 quenched the two films, and PET-MAD relaxed them, and then, with every mass set to 25 u, melted the middle of the stack at 5000 K, held it at 3200 K for 4.5 ps, cooled it to 1400 K in 9 ps and then to 100 K, and relaxed it. r²SCAN in our DFT code at 500 eV (PAW, Γ point, dipole correction) then relaxed it for up to 12 steps, towards 0.12 eV/Å. Atoms tagged 0 stayed where the potentials put them, and those tagged 2 moved as one body. The undoped stacks' and crystalline oxides' values were calculated beforehand in our DFT code, with the same PAW files. A threshold shift is the vacuum step of a blank, which is the same stack with a layer of HfO₂, less this stack's. The learned potential is poor for open 4f shells, so it melted Lu in place of Tm, and only the DFT relaxation tells the two apart. There Tm is trivalent, with its 4f electrons held in the core, so their levels are left out of the gap.", "check_against_measurements": "This method missed its check: for six elements, differences between mean shifts were 0.32 V off, where 0.25 was allowed and predicting no change gives 0.44. That supports a large change's direction, and not its size. The other quantities are unchecked. No measured shift was compared for Tm.", "limits": "There is no silicon channel, gate metal or fixed charge, and the layer was put at the interface by hand. The potentials have no explicit long-range electrostatics. PET-MAD's energies favour large dipoles more than r²SCAN's do, so it probably exaggerates differences between layers. The slab's free faces can set its gap. The melt's height is fixed by an assumed volume for each oxide, which the added thickness mostly repeats.", "note": "This is one small glass. Its step scatters from glass to glass by 0.6 to 1.2 V, depending on the layer, so only the mean of many is a prediction. A state's shares are as our DFT code divides it among the atoms, and another division would give other shares.", "caution": "Some of these results are doubtful; see the notes after them.", "zero_of_the_shifts": "The blank only adds HfO₂ to HfO₂, which should shift nothing, yet its vacuum step lies 0.26 ± 0.05 V from that of the stack with no layer, for an unknown cause. So the zero of these shifts is unsure by about that much, and those from the blank were mostly more negative than the measured ones.", "threshold_shift_of_all_cells_V": {"mean": -0.266, "standard_error": 0.083, "cells": 126, "mean_from_the_stack_with_no_layer": -0.01}, "r2SCAN": {"vacuum_step_hafnia_less_silica_eV": -1.445, "slab_gap_eV": 4.074, "highest_filled_state_shares": {"O": 0.95, "Si": 0.0, "Hf": 0.04, "Tm": 0.01}, "lowest_empty_state_shares": {"O": 0.41, "Si": 0.0, "Hf": 0.59, "Tm": 0.01}, "threshold_shift_V": -0.181, "largest_force_left_eV_per_angstrom": 0.113, "dopants": {"Tm": {"effective_coordination_number": 5.1, "oxygen_bond_angstrom": 2.198, "share_of_its_oxygens_on_Si": 0.42, "share_of_its_oxygens_on_Hf": 0.64}}, "Si_O_Si_bridges": 41, "oxygens_on_one_Si": 14, "O_O_bonds": 0}, "structure_from_the_learned_potentials": {"cell_angstrom": [10.5, 10.5, 29.0], "elements": "O Si O O O O O O O O O O O Si Si Si O O Si Si O O O O Si Si O Si Si O Si O Si O O O O Si O Si Si O O O Si O O O O O Si O O O O O O O Si O Si O Si O O Si Si Si Si O O O O Hf O O O Hf O O O Hf O O Hf O O Hf Hf O O Hf O O O O Hf O O O O Hf Hf O Hf O Hf Hf O Hf O O O Hf O O Hf O O Hf O O O Hf Hf O Hf O O O O Hf Hf O O Hf O O O O O Hf O O Tm O O O O O O Tm Tm Tm O Tm Tm O Tm O Tm O O O", "tags": "10011000111011110011001000001110011011000111110101101001111000011100110012112122211122112221111112212122222121121222112122112111221221122111222111111111111111111111", "positions_angstrom": [[9.269, 7.736, 12.427], [8.002, 7.991, 5.95], [7.133, 3.147, 7.321], [7.837, 6.583, 9.412], [6.766, 0.065, 16.058], [8.863, 3.274, 5.413], [6.727, 7.056, 5.563], [1.797, 2.548, 8.4], [8.124, 6.576, 15.109], [4.188, 9.84, 16.823], [5.76, 1.213, 18.157], [3.029, 1.208, 6.486], [8.465, 1.711, 14.317], [2.671, 0.192, 13.454], [0.99, 5.362, 10.869], [5.655, 10.333, 17.209], [7.755, 9.486, 5.288], [6.931, 1.698, 5.064], [4.412, 2.596, 13.097], [1.262, 0.264, 10.904], [6.109, 5.636, 7.696], [7.339, 0.576, 7.424], [0.379, 4.047, 10.009], [2.779, 5.827, 8.302], [5.842, 5.8, 6.109], [6.678, 1.872, 8.191], [9.803, 2.257, 7.869], [6.895, 0.259, 5.866], [3.773, 9.463, 9.614], [9.945, 3.494, 13.389], [6.349, 3.938, 15.073], [10.271, 7.116, 8.081], [10.006, 3.238, 6.55], [2.617, 0.059, 10.061], [5.229, 2.818, 11.694], [5.298, 10.439, 5.868], [6.667, 4.425, 10.13], [6.623, 3.009, 10.885], [10.113, 4.796, 6.996], [2.876, 5.554, 6.702], [8.895, 7.682, 8.739], [6.925, 1.892, 9.762], [5.469, 5.2, 15.492], [4.968, 9.486, 10.691], [10.098, 8.122, 11.129], [0.724, 5.335, 12.443], [8.03, 8.326, 7.535], [5.034, 6.378, 9.872], [1.516, 6.285, 6.117], [3.15, 9.164, 13.209], [8.432, 3.006, 13.352], [4.183, 9.732, 8.034], [3.03, 3.311, 13.305], [0.881, 2.665, 5.901], [4.234, 6.1, 5.978], [9.198, 8.724, 9.904], [0.641, 9.349, 11.336], [2.613, 5.561, 10.735], [3.417, 6.454, 9.644], [3.01, 3.944, 6.508], [10.464, 6.344, 6.657], [6.355, 4.455, 5.294], [4.367, 0.51, 7.071], [0.278, 6.776, 10.48], [0.284, 1.357, 10.205], [6.433, 5.783, 9.264], [2.219, 2.569, 6.82], [7.271, 3.165, 5.708], [0.376, 2.611, 9.16], [3.035, 8.017, 9.68], [9.401, 7.14, 5.651], [5.075, 1.674, 7.974], [9.629, 8.452, 17.01], [9.218, 10.089, 23.508], [4.133, 7.362, 20.183], [1.946, 8.543, 16.798], [5.718, 8.625, 22.115], [9.079, 1.116, 19.83], [2.218, 0.848, 21.928], [2.219, 3.373, 22.116], [7.469, 0.882, 23.884], [9.202, 5.42, 19.728], [0.969, 3.25, 15.723], [9.013, 2.161, 18.09], [7.467, 7.507, 22.404], [3.967, 6.133, 23.876], [2.457, 6.47, 18.451], [2.35, 0.777, 19.758], [2.219, 10.09, 23.509], [3.97, 8.941, 23.936], [9.216, 0.842, 21.925], [3.296, 8.427, 18.494], [7.221, 1.98, 20.288], [7.634, 6.875, 17.764], [0.134, 6.05, 15.03], [7.868, 2.746, 11.876], [5.881, 0.188, 19.979], [3.969, 0.883, 23.879], [2.219, 8.623, 22.117], [4.428, 7.307, 17.08], [5.719, 6.099, 21.923], [0.626, 9.92, 17.316], [3.968, 2.258, 22.409], [9.218, 3.368, 22.12], [5.718, 4.842, 23.505], [7.465, 3.692, 23.934], [3.967, 7.509, 22.406], [8.131, 1.486, 16.365], [7.467, 8.941, 23.931], [3.651, 5.41, 17.032], [1.654, 9.438, 19.182], [0.47, 3.69, 23.934], [9.694, 4.949, 17.784], [5.719, 10.091, 23.508], [9.22, 8.62, 22.116], [0.466, 6.131, 23.884], [8.377, 8.468, 18.876], [4.299, 4.656, 20.327], [9.222, 6.092, 21.924], [2.423, 5.15, 19.926], [2.213, 6.097, 21.926], [3.969, 3.692, 23.934], [0.496, 4.509, 20.005], [9.472, 6.539, 16.567], [0.468, 7.503, 22.41], [5.336, 5.027, 18.088], [5.794, 6.153, 19.773], [1.605, 1.201, 17.942], [0.469, 8.939, 23.936], [7.468, 6.134, 23.876], [9.67, 10.107, 18.752], [2.218, 4.841, 23.508], [7.467, 2.255, 22.41], [7.341, 7.361, 20.327], [4.046, 1.946, 20.255], [0.469, 2.255, 22.408], [5.718, 3.375, 22.114], [6.291, 9.238, 18.266], [2.622, 3.997, 18.162], [0.492, 1.789, 20.282], [5.721, 0.849, 21.927], [9.218, 4.84, 23.508], [0.466, 0.88, 23.88], [9.868, 7.25, 19.523], [0.358, 1.714, 14.494], [1.989, 0.33, 14.871], [7.724, 9.989, 20.204], [5.442, 2.818, 14.322], [7.122, 3.212, 16.278], [7.523, 4.272, 13.912], [1.596, 0.888, 12.415], [3.358, 8.222, 15.274], [5.641, 3.238, 19.315], [6.331, 7.113, 16.012], [5.409, 8.254, 14.422], [9.289, 5.922, 13.446], [0.602, 3.181, 17.832], [7.268, 4.688, 19.902], [1.654, 4.689, 14.244], [9.977, 0.646, 16.08], [5.212, 9.469, 12.737], [4.163, 0.92, 13.171], [4.026, 9.959, 19.695], [2.906, 6.045, 15.272]]}, "structure_after_r2SCAN": {"cell_angstrom": [10.5, 10.5, 29.0], "elements": "O Si O O O O O O O O O O O Si Si Si O O Si Si O O O O Si Si O Si Si O Si O Si O O O O Si O Si Si O O O Si O O O O O Si O O O O O O O Si O Si O Si O O Si Si Si Si O O O O Hf O O O Hf O O O Hf O O Hf O O Hf Hf O O Hf O O O O Hf O O O O Hf Hf O Hf O Hf Hf O Hf O O O Hf O O Hf O O Hf O O O Hf Hf O Hf O O O O Hf Hf O O Hf O O O O O Hf O O Tm O O O O O O Tm Tm Tm O Tm Tm O Tm O Tm O O O", "tags": "10011000111011110011001000001110011011000111110101101001111000011100110012112122211122112221111112212122222121121222112122112111221221122111222111111111111111111111", "positions_angstrom": [[9.326, 7.736, 12.412], [8.002, 7.991, 5.95], [7.133, 3.147, 7.321], [7.839, 6.599, 9.416], [7.072, -0.01, 16.176], [8.863, 3.274, 5.413], [6.727, 7.056, 5.563], [1.797, 2.548, 8.4], [8.29, 6.612, 15.155], [4.441, 9.864, 16.835], [6.016, 1.197, 18.214], [3.029, 1.208, 6.486], [8.595, 1.697, 14.362], [2.843, 0.179, 13.416], [1.029, 5.352, 10.868], [5.9, 10.314, 17.284], [7.755, 9.486, 5.288], [6.931, 1.698, 5.064], [4.528, 2.601, 13.135], [1.335, 0.265, 10.904], [6.109, 5.636, 7.696], [7.339, 0.576, 7.424], [0.387, 4.048, 10.01], [2.779, 5.827, 8.302], [5.842, 5.8, 6.109], [6.678, 1.872, 8.191], [9.803, 2.257, 7.869], [6.895, 0.259, 5.866], [3.816, 9.448, 9.617], [10.075, 3.475, 13.405], [6.497, 3.955, 15.119], [10.271, 7.116, 8.081], [10.006, 3.238, 6.55], [2.672, 0.053, 10.041], [5.334, 2.871, 11.736], [5.298, 10.439, 5.868], [6.768, 4.425, 10.135], [6.717, 3.015, 10.905], [10.113, 4.796, 6.996], [2.876, 5.554, 6.702], [8.895, 7.682, 8.739], [6.953, 1.896, 9.763], [5.678, 5.252, 15.558], [5.044, 9.478, 10.652], [10.159, 8.123, 11.117], [0.8, 5.346, 12.445], [8.03, 8.326, 7.535], [5.055, 6.323, 9.884], [1.516, 6.285, 6.117], [3.33, 9.158, 13.16], [8.563, 2.977, 13.38], [4.183, 9.732, 8.034], [3.106, 3.252, 13.332], [0.881, 2.665, 5.901], [4.234, 6.1, 5.978], [9.229, 8.717, 9.905], [0.687, 9.36, 11.333], [2.653, 5.522, 10.733], [3.441, 6.429, 9.648], [3.01, 3.944, 6.508], [10.464, 6.344, 6.657], [6.355, 4.455, 5.294], [4.367, 0.51, 7.071], [0.338, 6.777, 10.471], [0.339, 1.352, 10.216], [6.458, 5.764, 9.264], [2.219, 2.569, 6.82], [7.271, 3.165, 5.708], [0.383, 2.607, 9.169], [3.086, 7.997, 9.7], [9.401, 7.14, 5.651], [5.075, 1.674, 7.974], [9.921, 8.445, 17.107], [9.41, 10.078, 23.585], [4.26, 7.305, 20.251], [2.176, 8.618, 16.844], [5.91, 8.614, 22.192], [9.275, 1.149, 19.895], [2.41, 0.837, 22.005], [2.411, 3.362, 22.193], [7.661, 0.871, 23.961], [9.436, 5.463, 19.8], [1.147, 3.297, 15.754], [9.213, 2.211, 18.158], [7.659, 7.495, 22.481], [4.158, 6.122, 23.953], [2.658, 6.515, 18.45], [2.563, 0.784, 19.836], [2.41, 10.079, 23.586], [4.161, 8.93, 24.013], [9.408, 0.831, 22.002], [3.505, 8.451, 18.519], [7.403, 1.99, 20.364], [7.91, 6.921, 17.822], [0.284, 6.085, 15.01], [7.963, 2.729, 11.903], [6.076, 0.187, 20.066], [4.16, 0.872, 23.956], [2.41, 8.612, 22.194], [4.593, 7.344, 17.069], [5.911, 6.088, 22.0], [0.842, 9.971, 17.388], [4.16, 2.247, 22.486], [9.41, 3.357, 22.197], [5.91, 4.831, 23.582], [7.657, 3.681, 24.012], [4.159, 7.498, 22.483], [8.34, 1.502, 16.441], [7.659, 8.929, 24.008], [3.868, 5.443, 17.053], [1.858, 9.47, 19.228], [0.661, 3.678, 24.012], [9.956, 5.027, 17.85], [5.911, 10.08, 23.585], [9.412, 8.608, 22.194], [0.657, 6.12, 23.962], [8.626, 8.487, 18.975], [4.522, 4.64, 20.394], [9.414, 6.081, 22.001], [2.683, 5.245, 19.973], [2.404, 6.086, 22.003], [4.161, 3.681, 24.011], [0.743, 4.582, 20.067], [9.672, 6.568, 16.59], [0.66, 7.492, 22.487], [5.545, 5.106, 18.155], [6.001, 6.151, 19.869], [1.829, 1.249, 18.023], [0.661, 8.928, 24.013], [7.66, 6.122, 23.953], [9.863, 10.16, 18.795], [2.41, 4.83, 23.585], [7.659, 2.244, 22.487], [7.534, 7.38, 20.402], [4.28, 1.928, 20.316], [0.66, 2.243, 22.486], [5.91, 3.364, 22.191], [6.459, 9.187, 18.356], [2.858, 4.051, 18.217], [0.687, 1.799, 20.357], [5.913, 0.838, 22.004], [9.41, 4.829, 23.585], [0.658, 0.869, 23.957], [10.097, 7.313, 19.728], [0.563, 1.733, 14.521], [2.199, 0.318, 14.854], [7.93, 10.01, 20.263], [5.534, 2.871, 14.373], [7.254, 3.188, 16.313], [7.666, 4.26, 13.946], [1.742, 0.867, 12.4], [3.519, 8.252, 15.273], [5.855, 3.243, 19.33], [6.538, 7.221, 16.091], [5.572, 8.277, 14.43], [9.378, 5.92, 13.467], [0.839, 3.233, 17.889], [7.487, 4.71, 19.954], [1.801, 4.738, 14.259], [10.199, 0.702, 16.132], [5.402, 9.454, 12.709], [4.332, 0.92, 13.161], [4.229, 9.948, 19.766], [3.086, 6.063, 15.297]]}, "notes_on_the_results": {"known_limit": "Where our DFT code holds a lanthanide's 4f shell in the core, it uses pslibrary's PAW files with an added f projector. That projector was set by agreement with VASP, so a repeat in VASP isn't wholly independent. "}, "run_times": ["melt and quench of 2 cells with the learned potential PET-MAD, 64 runs (164 atoms): 2,026 to 4,630 s each on 4 vCPUs (AMD EPYC, Intel Xeon).", "r²SCAN relaxation in our DFT code, 127 runs (164 atoms): 117 to 1,345 s each on 16 vCPUs (AMD EPYC, Intel Xeon).", "HSE06 single point in our DFT code, 4 runs (164 atoms): 503 to 930 s each on 16 vCPUs (AMD EPYC, Intel Xeon)."]}